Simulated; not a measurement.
{"formula": "EuBi2O4Cl", "space_group": "P4/mmm", "property": "effective masses", "method": {"name": "r²SCAN without spin–orbit coupling or phonons, as the bare bands' conductivity masses, averaged over each edge's carriers at 300 K", "program": "The DFT code and BoltzTraP2 26.3.1", "known_error": "We have no test on magnets or on bands as narrow as its electrons' and holes', whose masses depend strongly on the functional, and whose real carriers often hop as small polarons."}, "notes": ["A carrier's mass is the harmonic mean over directions.", "The distance to the next band is the least at one k-point, among the states within 0.1 eV of the edge.", "The masses are averaged over magnetic domains.", "Spin–orbit coupling on its heavy atoms can change the masses markedly.", "The moments are held in their order, which a real crystal may have lost at 300 K. Another order, even of nearly the same energy, can halve or double a heavy mass.", "The remaining notes are on the crystal's structure and ground state.", "r²SCAN puts Eu's filled 4f levels too high, which narrows the gap of a compound of divalent Eu or closes it, and its volume can be 5% too small. It also binds trivalent Eu too weakly, by about 0.6 eV for each Eu atom beyond its usual error, in our test against measurement.", "The ground state's two gaps alone don't show whether spin–orbit coupling has inverted the bands.", "Beside the open 4f shell of trivalent Ce, Eu or Yb, the gap in r²SCAN usually opens at the 4f levels, and was 4 to 8 times too narrow in our tests on five oxides.", "r²SCAN can choose the wrong magnetic order, or give one to a crystal that really has none."], "caution": "Some of these results are doubtful; see the notes after them.", "values": {"electron_mass_mₑ": 21, "electron_masses_by_direction_mₑ": {"in the ab plane": 17, "along c": 47}, "electron_density_of_states_mass_mₑ": 12, "effective_density_of_conduction_states_at_300_K_per_cm3": 1e+21, "distance_to_the_next_conduction_band_of_its_spin_eV": 0.71, "hole_mass_mₑ": 6.7, "hole_masses_by_direction_mₑ": {"in the ab plane": 5.4, "along c": 12}, "hole_density_of_states_mass_mₑ": 7.0, "effective_density_of_valence_states_at_300_K_per_cm3": 4.7e+20, "distance_to_the_next_valence_band_of_its_spin_eV": 0.0}, "structure": {"cell": {"a": 3.891, "c": 9.032}, "sites": [["Eu", "1a", 0, 0, 0], ["Bi", "2h", 0.5, 0.5, 0.2794], ["O", "4i", 0, 0.5, 0.1583], ["Cl", "1b", 0, 0, 0.5]], "relaxed_in": "r²SCAN", "starting_structure": "a measured one from the Crystallography Open Database"}, "ground_state": {"method": "r²SCAN", "program": "dft", "energy_above_hull_meV_per_atom": 0, "magnetic_order": "antiferromagnetic"}, "notes_on_the_results": {"notes": ["The gap of these bands, 0.77 eV, is well under HSE06's, 2.34, so their edges may be other states than the real ones, or have other shapes.", "The magnetic cell is twice as large as the crystal's primitive cell. That folds the bands, so the next band can be the same one, brought from another wavevector.", "The remaining notes are on the crystal's structure and ground state.", "Its Eu has a moment of about 6 μB, which marks it as trivalent, or nearly so. The real trivalent ion has no moment in its ground state, since its orbital moment, which is left out here, cancels its spin. r²SCAN also puts its one empty majority-spin 4f level at or just above the Fermi level, which closes any real gap or makes it far too narrow."]}, "run_times": {"this_property": ["r²SCAN single point with band energies, 5 runs (16 atoms, 150 k-points, spin-polarised): from 9 s (bands at 1 k-point) to 53 s (bands at 320 k-points) on 16 vCPUs (AMD EPYC), summing to 2.4 min.", "BoltzTraP2, band interpolation and Boltzmann transport (16 atoms, 10 bands, 159 irreducible k-points): 5 s on 4 vCPUs (Intel Xeon).", "Together these used 39 vCPU-minutes."]}}